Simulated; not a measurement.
{"formula": "Na5MoO5", "space_group": "C2/m", "property": "Bader charges", "method": {"name": "r²SCAN+U (U = 2.7 eV on Mo), with Bader's analysis of the density", "program": "our DFT code", "known_error": "In our tests on over 100 crystals, our DFT code's and VASP's mean charges of an element differed by 0.01 e in the median, and by about 0.3 e at most, in perchlorates, where our DFT code's match a calculation with all the electrons."}, "notes": ["Sites are numbered by element in the order of the structure's list, and are given only where an element's atoms differ by 0.05 e or more.", "A Bader charge is not an oxidation state: in a salt it's usually smaller, and in an alloy it also counts how the atoms share the space.", "Our own script averages the atoms' charges, and gives any maximum of the density on a bond between two like atoms of a non-metal or metalloid to those atoms.", "The remaining notes are on the crystal's structure and ground state.", "The gap in r²SCAN+U may be too narrow, but a U on Mo or W can also open a gap in a crystal that is really a metal.", "r²SCAN+U can choose the wrong magnetic order, or give one to a crystal that really has none.", "A U can give moments to a compound with one d electron that really has none, as it does the metal SrVO₃, and VO₂, whose ions really pair."], "caution": "The crystal's structure or ground state is in some doubt; see the notes after the results.", "values": {"mean_charges_e": {"Na": 0.85, "Mo": 2.6, "O": -1.37}, "charges_of_unlike_sites_e": {"O1": -1.36, "O2": -1.33, "O3": -1.42}, "mean_basin_volumes_Å3": {"Na": 8.7, "Mo": 10.0, "O": 16.9}}, "structure": {"cell": {"a": 10.572, "b": 4.36, "c": 6.35, "beta": 107.78}, "sites": [["Na", "2a", 0, 0, 0], ["Na", "4i", 0.3055, 0, 0.1737], ["Na", "4i", 0.3207, 0, 0.6456], ["Mo", "2c", 0, 0, 0.5], ["O", "2d", 0, 0.5, 0.5], ["O", "4i", 0.1304, 0, 0.3503], ["O", "4i", 0.1446, 0, 0.7982]], "relaxed_in": "r²SCAN+U (U = 2.7 eV on Mo)", "starting_structure": "a calculated one from the Alexandria database"}, "ground_state": {"method": "r²SCAN+U", "program": "our DFT code", "energy_above_hull_meV_per_atom": 40, "magnetic_order": "antiferromagnetic"}, "notes_on_the_results": {"notes": ["The remaining notes are on the crystal's structure and ground state.", "The lowest calculated mixture of competing phases rests on the fitted energy of Mo, with which that metal's compounds are usually off by 0.1 eV for each of its atoms, and seldom by over 0.3. Alloys and other metal-rich compounds of Mo are left out in r²SCAN+U, and one of them might lower the mixture."]}, "run_times": {"this_property": ["Our DFT code, r²SCAN+U single point with Bader charges (22 atoms, 144 k-points, spin-polarised): 74 s on 16 vCPUs (Intel Xeon)."]}}